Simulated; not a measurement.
{"step": "SiH4* + Cl* → SiH3* + HCl*", "face": "tetragonal WSi₂(112)", "about": "Part of a network of reactions for the thermal atomic layer deposition of WSi2 on itself. The slab was cut from the crystal at rev-vdW-DF2's lattice (a = 3.226, c = 7.858 Å), and is 8.4 Å thick, with its lowest 57% of atoms held and Si outermost. In rev-vdW-DF2 it had the lowest surface energy of 19 endings of 9 low-index faces that aren't polar, each in its smallest cell, at chemical potentials midway between those of the film's equilibria with its two neighbouring solids. In rev-vdW-DF2's tests of this slab with Cl, CO and an adatom, a finer k-mesh than the energies' moved an energy of adsorption by up to 0.005 eV (0.3%), a wider cell (where the site was the same) by 0.04 eV (2.4%), and more held layers by 0.09 eV (5.5%), where the percentages are of those energies' mean size. Its outer atoms shift off their symmetric places, in patterns that lie within 0.02 eV a cell of one another. The film is taken to be this form of the crystal, though it may grow in another, or be amorphous.", "method": "Plane-wave PAW DFT in our DFT code. rev-vdW-DF2 made the structures and vibrations, from starts that learned potentials proposed, and r²SCAN+rVV10, optB88-vdW and RPBE are single points on those structures. optB88-vdW is close kin to rev-vdW-DF2, so their agreement shows little, and RPBE has no dispersion, so it binds large fragments too weakly. A star marks what is adsorbed. Each fragment is alone in its cell on a clean face, where a film that grows is crowded and rough. Energies are electronic, with no zero-point energy unless they say so. The slab is W24Si60, with its lowest 48 atoms held, in a cell of 1.24 nm² by 25 Å, with a dipole correction. Its k-mesh is 2×2 shifted for structures and 3×3 for energies, which are extrapolated from a Gaussian smearing of 0.2 eV. Each energy had a search for lower electronic states. rev-vdW-DF2's also tested for a magnet, and the other methods have spin only where it found one. Wavenumbers are with the slab held still, so by the reduced mass the stretch of a bond to one of its atoms is too low, by up to about half where that atom is much the lighter. Reactants and products are each at their lowest found, and apart, from runs that aren't among those timed here. For a metal complex that any cycle doses, a whole silane, H2, O2, O3 and N2O, that is only among the forms in which it lands from the gas. Atoms count as bonded within 1.22 times the sum of their covalent radii plus 0.1 Å, and hollows of different stacking aren't told apart.", "search": "The learned potential PET-MAD began 18 scans and 40 guesses with the bonds half made, and refined the lowest, which it also tried at 24 other places. Another learned potential climbed from 32 copies of the lowest tops. DFT tried 2 of the lowest paths, and a lower one may exist. Moves between sites and conformers are taken to be faster than the step. One calculator jumped between all these structures, which is the likely cause of any warning on its trajectory's energy.", "known_errors": ["Against 15 barriers of small molecules on Ru, Rh, Ir and NiAl, derived from measurements (three are those of functionals that match molecular beams, one of them RPBE), the mean absolute error was 0.41 eV (46% of the mean size) in rev-vdW-DF2, 0.50 (55%) in r²SCAN+rVV10, 0.35 (39%) in optB88-vdW and 0.16 (18%) in RPBE. On average rev-vdW-DF2 put the 7 from the gas 0.56 eV (77%) too low, the 5 splittings on the surface 0.29 eV (31%) too low and the 3 recombinations 0.28 eV (22%) too high. In rev-vdW-DF2, 29 differences between them of over 0.2 eV (0.87 on average) were 58% off, and 86% had the right sign. So rev-vdW-DF2 missed our pass mark (0.2 eV and 25%, with differences under 50% off and 85% right in sign). RPBE met it. Trends between faces are barely tested. No measured case had a halogen, a precursor or a large ligand, or was on Mo or a silicide.", "A random 162 steps were searched again on PET-MAD alone, about three times as hard and from another seed. In rev-vdW-DF2 its top was over 0.1 eV lower (about 14% of a typical barrier) in 24, and that much higher in 11. Only 10 of the lower ones were converged saddles that lead to the products, and those were at most 0.5 eV lower.", "As a test of the program alone, VASP made r²SCAN+rVV10 single points on the same structures for 1099 steps of smaller fragments without spin. Its barriers differed from our DFT code's by a mean 0.004 eV (0.6% of their mean size), and by at most 0.03."], "outcome": "The top is a saddle that was converged on DFT's forces, with a negative curvature along its mode. DFT relaxations from its two sides gave the structures before and after it. Those could stop at 0.05 eV/Å, so either may be a shelf and no true minimum.", "top_above_the_reactants_eV": {"rev-vdW-DF2": 1.49, "r²SCAN+rVV10": 1.55, "optB88-vdW": 1.59, "RPBE": 1.68, "range": "0.19 eV, 12% of their mean size (0.10 eV without RPBE)"}, "reaction_energy_eV": {"rev-vdW-DF2": 0.68, "r²SCAN+rVV10": 0.7, "optB88-vdW": 0.73, "RPBE": 0.65, "range": "0.08 eV, 12% of their mean size (0.05 eV without RPBE)", "signs": "agree"}, "rates": {"about": "By transition-state theory, at kT/h over the highest in free energy of the top and the two sides, with no tunnelling, diffusion or count of equivalent paths. Where two fragments meet, a constant is per site, and is to be multiplied by both coverages. The adsorbate's atoms vibrate harmonically on a rigid slab, with imaginary modes and those under 50 cm⁻¹ raised to that, which understates the entropy of what is loosely bound.", "°C": [200, 300, 400], "forward": {"rev-vdW-DF2_zero_point_change_to_the_top_eV": -0.09, "rev-vdW-DF2_prefactor_over_the_top_at_300_°C_per_s": "2.4e+11", "log10_rate_constant_per_s": {"rev-vdW-DF2": [-3.5, -0.9, 0.9], "r²SCAN+rVV10": [-4.2, -1.5, 0.5], "optB88-vdW": [-4.6, -1.8, 0.1], "RPBE": [-5.6, -2.6, -0.5], "range": [2.1, 1.7, 1.4], "range_without_RPBE": [1.1, 0.9, 0.8]}}, "backward": {"rev-vdW-DF2_zero_point_change_to_the_top_eV": -0.07, "rev-vdW-DF2_prefactor_over_the_top_at_300_°C_per_s": "3.6e+11", "log10_rate_constant_per_s": {"rev-vdW-DF2": [3.6, 5.0, 6.0], "r²SCAN+rVV10": [3.2, 4.6, 5.7], "optB88-vdW": [3.1, 4.6, 5.6], "RPBE": [1.3, 3.0, 4.3], "range": [2.3, 2.0, 1.7], "range_without_RPBE": [0.5, 0.4, 0.4]}}}, "in_rev-vdW-DF2": {"apart": {"SiH4*": "no bond to the slab", "Cl*": "Cl to 1 Si", "HCl*": "no bond to the slab", "SiH3*": "Si to 1 Si"}, "along_the_path": {"before": {"eV_against_the_top_on_the_structures_mesh": -0.77, "parting_Si1–H2_Å": 1.5, "forming_H2–Cl6_Å": 3.52, "bonded": "Cl to 1 Si"}, "top": {"eV_against_the_top_on_the_structures_mesh": 0.0, "parting_Si1–H2_Å": 1.8, "forming_H2–Cl6_Å": 1.72, "bonded": "Si to 1 Si; Cl to 1 Si"}, "after": {"eV_against_the_top_on_the_structures_mesh": -0.84, "parting_Si1–H2_Å": 3.78, "forming_H2–Cl6_Å": 1.32, "bonded": "Si to 1 Si"}}, "at_the_top": {"bonds_to_the_slab_Å": {"Si1–Si(s)": [2.52], "Cl6–Si(s)": [2.56]}, "own_bonds_Å": {"Si1–H2": 1.8, "Si1–H3": 1.5, "Si1–H4": 1.49, "Si1–H5": 1.49}, "bader_charge_e": -0.39, "bader_charges_e": {"Si1": 2.11, "H2": -0.1, "H3": -0.63, "H4": -0.63, "H5": -0.63, "Cl6": -0.51}, "work_function_eV": {"clean": 4.63, "with_it": 4.68}, "largest_move_of_a_slab_atom_Å": 0.15, "wavenumbers_cm-1": "782i 44 52 78 135 195 201 233 439 451 724 822 883 915 1063 2105 2149 2179", "structure_Å": "Si1 0.00 0.00 2.45; H2 -1.63 0.13 1.71; H3 1.42 -0.31 2.07; H4 -0.07 1.36 3.06; H5 -0.50 -1.06 3.37; Cl6 -3.24 0.50 2.18; Si(s) -0.62 0.02 0.01; Si(s) -3.26 0.81 -0.37"}}, "notes": ["SiH4* is taken as it lands from the gas, with no full bond from its Si to the slab. A form with one may be much lower, and may be the one in which it lands on another face."], "run_times": ["a search for a fragment's poses with the learned potential PET-MAD (89 atoms): 140 s on 16 vCPUs (AMD EPYC).", "a search for a step's saddles with the learned potential PET-MAD (90 atoms): 2,319 s on 16 vCPUs (AMD EPYC).", "rev-vdW-DF2 search for a saddle and its ends in our DFT code, with the learned potential PET-MAD choosing the steps (90 atoms): 658 s on 16 vCPUs (AMD EPYC).", "rev-vdW-DF2 relaxation of a slab in our DFT code (84 atoms): 26 s on 16 vCPUs (AMD EPYC).", "rev-vdW-DF2 single point on a slab in our DFT code, with a search for lower electronic states, 3 runs (84 to 90 atoms): 16 to 226 s each on 16 vCPUs (AMD EPYC).", "r²SCAN+rVV10 single point on a slab in our DFT code, with a search for lower electronic states, 2 runs (84 to 90 atoms): 82 to 99 s each on 16 vCPUs (AMD EPYC).", "optB88-vdW single point on a slab in our DFT code, with a search for lower electronic states, 2 runs (84 to 90 atoms): 29 to 37 s each on 16 vCPUs (AMD EPYC).", "RPBE single point on a slab in our DFT code, with a search for lower electronic states, 2 runs (84 to 90 atoms): 19 to 41 s each on 16 vCPUs (AMD EPYC).", "searches for saddles and their ends with a learned potential, and not DFT (90 atoms): 21 s on one shared H100.", "rev-vdW-DF2 force constants of an adsorbate by finite differences in our DFT code (90 atoms): 546 s on 16 vCPUs (AMD EPYC)."]}